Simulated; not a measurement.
{"formula": "SrSe3", "space_group": "P-42_1m", "property": "dielectric response", "method": {"name": "r²SCAN perturbation theory for the field, and r²SCAN+rVV10 finite displacements for the vibrations, at 0 K", "program": "dft", "known_error": "In our tests against measurements, in r²SCAN, electronic permittivities of main-group and closed-shell compounds were typically 4% too high (65 crystals), and static ones under 20 were 4% off (85, mostly measured at room temperature)."}, "notes": ["In our tests on crystals that have gaps under 1.5 eV and no Pb or Bi, the electronic permittivity was up to 40% off.", "The indices and the reflectance, at normal incidence, hold well below the gap and above the vibrations, and the polarisability is by Clausius and Mossotti's relation. A single permittivity is a mean over directions, and the single index and the reflectance follow from the mean electronic permittivity. The principal indices are listed lowest first, and the birefringence is their spread.", "Tensors have x along a and y in the plane of a and b, and a Born tensor is that of the atom at its site's listed position, with a row for each direction of the field. An element's sites are numbered in the structure's order.", "The listed frequencies are harmonic, at Γ and transverse, with each degenerate set given once. Stability away from Γ wasn't calculated.", "The static permittivity is for a cell that keeps its shape, so it leaves out any part from a piezoelectric strain.", "The remaining notes are on the crystal's structure and ground state.", "The gap in r²SCAN+rVV10 is typically 20 to 30% too narrow, by our tests."], "caution": "Some of these results are doubtful; see the notes after them.", "structure": {"cell": {"a": 7.146, "c": 4.016}, "sites": [["Sr", "2a", 0, 0, 0], ["Se", "2c", 0, 0.5, 0.1587], ["Se", "4e", 0.1972, 0.6972, 0.4877]], "relaxed_in": "r²SCAN+rVV10", "starting_structure": "a calculated one from the Alexandria database"}, "values": {"static_permittivity": 16.1, "electronic_permittivity": 8.02, "ionic_permittivity": 8.12, "refractive_index": 2.83, "principal_refractive_indices": [2.817, 2.839, 2.839], "birefringence": 0.022, "reflectance_below_the_gap": 0.228, "electronic_polarisability_Å3_per_formula_unit": 17.1, "static_permittivity_tensor": [[17.0, 0, 0], [0, 17.0, 0], [0, 0, 14.4]], "electronic_permittivity_tensor": [[8.06, 0, 0], [0, 8.06, 0], [0, 0, 7.93]], "born_charges_e": [{"site": "Sr", "mean": 2.92, "tensor": [[3.02, 0.6, 0], [-0.6, 3.02, 0], [0, 0, 2.73]]}, {"site": "Se1", "mean": 0.12, "tensor": [[-0.55, 1.42, 0], [1.42, -0.55, 0], [0, 0, 1.45]]}, {"site": "Se2", "mean": -1.52, "tensor": [[-1.23, 0.31, 0.18], [0.31, -1.23, 0.18], [-0.02, -0.02, -2.09]]}], "infrared_active_frequencies_cm-1": [68, 87, 95, 95, 115, 132, 137, 232, 251], "permittivity_that_each_adds": [0.82, 3.45, 1.06, 0.28, 0.46, 0.92, 0.91, 0.19, 0.03], "other_optical_frequencies_cm-1": [56, 81, 106, 114, 137, 229], "highest_polar_longitudinal_frequency_cm-1": 252}, "ground_state": {"method": "r²SCAN+rVV10", "program": "dft", "energy_above_hull_meV_per_atom": 32, "magnetic_order": "none"}, "notes_on_the_results": {"notes": ["The least direct gap is only 1.43 eV in r²SCAN+rVV10, whose gaps are usually too narrow, so the electronic permittivity and the figures that grow with it may be too large. In our tests r²SCAN's ε∞ was 7% above measurement in GaAs, but 29% in Cu₂O, whose band edge has d states.", "Of the 8.12 that the ions add to the mean permittivity, 3.45 comes from the vibration at 87 cm⁻¹ (kinetic energy 66% Sr and 34% Se), 1.06 from that at 95 cm⁻¹ (66% Sr and 34% Se) and 0.92 from that at 132 cm⁻¹ (94% Se). The lowest vibration that adds 0.1 or more is at 68 cm⁻¹ (57% Se and 43% Sr), and adds 0.82. The polar vibrations' mean frequency, weighted by what each adds and taken over inverse squares, is 94 cm⁻¹.", "The lowest optical vibration's kinetic energy is 100% Se, and the highest one's 99% Se.", "The remaining notes are on the crystal's structure and ground state.", "Learned potentials relaxed some other structures of this formula and put them higher, and DFT didn't calculate them, so one may still be lower."]}, "run_times": {"this_property": ["r²SCAN+rVV10 finite-difference Γ-point phonons with their ground state (8 atoms, 108 k-points): 1.7 min on 16 vCPUs (Intel Xeon).", "r²SCAN DFPT permittivity and Born charges with their ground state (8 atoms, 108 k-points, further k-points of its own for the field's response): 39 s on 16 vCPUs (Intel Xeon).", "Together these used 37 vCPU-minutes."]}}